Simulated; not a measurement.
{"formula": "SrMgSn", "space_group": "P-62m", "property": "relaxed structure and formation energy", "method": {"name": "r²SCAN", "program": "dft", "known_error": "On alloys and other crystals with few anions or none in our tests, it missed measured formation enthalpies by 0.05 eV per atom and volumes by 1.5% on average. Its competing phases and elements may have used any of our builds. Put on one zero, their energies agreed within 0.13 meV per atom in nine of ten, but about one magnetic run in fifty ended in another state."}, "notes": ["A learned potential took the relaxation's first steps, and DFT finished it. No distortion of lower symmetry was looked for, except any that an order of spins or orbitals brings, so the crystal may be unstable against one.", "The values with spin–orbit coupling rest on a further run, with no atom moved. All the others leave it out.", "The hull is built from a list of measured and predicted phases of these elements, in the same method. Most of those were relaxed by a learned potential and then loosely by DFT, which in a few left the potential's cell as it was.", "A label such as Sn1 counts that element's sites, in the structure's order.", "The formation energy is relative to fcc Sr (ferromagnetic in r²SCAN, unlike the real metal; the moments lower that metal by about 8 meV per Sr atom), hcp Mg and grey Sn."], "caution": "Some of these results are doubtful; see the notes after them.", "structure": {"cell": {"a": 7.909, "c": 4.93}, "sites": [["Sr", "3f", 0.4276, 0, 0], ["Mg", "3g", 0.7515, 0, 0.5], ["Sn", "1a", 0, 0, 0], ["Sn", "2d", "1/3", "2/3", 0.5]], "relaxed_in": "r²SCAN", "before_relaxation": {"source": "a calculated one from the Alexandria database", "space_group": "P-62m", "cell": {"a": 7.919, "c": 4.955}, "sites": [["Sr", "3f", 0.4286, 0, 0], ["Mg", "3g", 0.7532, 0, 0.5], ["Sn", "1a", 0, 0, 0], ["Sn", "2d", "1/3", "2/3", 0.5]]}}, "values": {"formation_energy_eV_per_atom": -0.64, "energy_above_hull_meV_per_atom": 27, "cohesive_energy_eV_per_atom": 2.9, "band_gap_eV": 0.0, "states_at_fermi_level_per_eV_per_atom": 0.016, "unenhanced_sommerfeld_coefficient_mJ_per_K2_per_mol_of_atoms": 0.04, "density_g_per_cm3": 4.3, "volume_Å3_per_atom": 29.68, "magnetic_order": "none", "formation_energy_with_spin_orbit_eV_per_atom": -0.641, "band_gap_with_spin_orbit_eV": 0.0, "states_at_fermi_level_with_spin_orbit_per_eV_per_atom": 0.02, "dimensions_of_bonding": 3, "is_polar": false, "nearest_neighbours_Å": {"Mg–Sn": 3.03, "Sr–Sn": 3.38}, "neighbours": {"Sr": "5 Sn (1 at 3.38 and 4 at 3.41 Å), 6 Mg (2 at 3.56 and 4 at 3.84 Å) and 4 Sr at 4.08 Å", "Mg": "4 Sn (2 at 3.03 and 2 at 3.15 Å), 2 Mg at 3.40 Å and 6 Sr (2 at 3.56 and 4 at 3.84 Å)", "Sn1": "6 Mg at 3.15 Å and 3 Sr at 3.38 Å", "Sn2": "3 Mg at 3.03 Å and 6 Sr at 3.41 Å"}, "lowest_mixture_of_other_formulas": [{"formula": "Sr3Mg4Sn4", "space_group": "Immm", "share_of_atoms": 0.749, "formation_energy_eV_per_atom": -0.601, "structure_is_from": "Alexandria"}, {"formula": "Sr2Sn", "space_group": "Pnma", "share_of_atoms": 0.183, "formation_energy_eV_per_atom": -0.753, "structure_is_from": "the Materials Project"}, {"formula": "Sr2Mg17", "space_group": "P6_3/mmc", "share_of_atoms": 0.068, "formation_energy_eV_per_atom": -0.053, "structure_is_from": "the Materials Project"}], "energy_above_that_mixture_meV_per_atom": -48}, "measured": ["Measured on SrMgSn (Pnma): volume 29.35 Å³/atom (diffraction)."], "notes_on_the_results": {"notes": ["The states at the Fermi level are averaged over about 0.1 eV. The mesh of k-points doesn't resolve so few, so they and the Sommerfeld coefficient are only rough.", "The crystal lies 27 meV per atom above another structure of this formula, a measured one (COD 1523525) in space group Pnma. That structure has a formation energy of −0.667 eV per atom and 29.6 Å³ per atom, and is listed with 12 atoms in its primitive cell. On its own mesh of k-points, that structure's gap is 0.2 eV in r²SCAN (a full calculation, which looks between those k-points, may find it up to 1 eV narrower, or closed).", "No moments survive from a start with parallel spins.", "It has no gap, as the valence and conduction bands overlap, by at least 0.04 eV.", "With spin–orbit coupling any gap is at most 0.01 eV.", "Its bands, in r²SCAN, touch or overlap only slightly, and that functional can close a real gap."]}, "run_times": {"relaxation_and_ground_state": ["The learned potential PET-MAD, first guess at the structure, which DFT may not use (9 atoms): 11 s on 4 vCPUs (Intel Xeon).", "r²SCAN single point, 4 runs (9 atoms): from 8 s (80 k-points, light settings) to 16 s (45 k-points, spin-polarised) on 4 vCPUs, summing to 47 s.", "r²SCAN relaxation (9 atoms, 96 k-points, 4 steps): 17 s on 4 vCPUs (AMD EPYC).", "r²SCAN single point with band energies, 4 runs (9 atoms, 112 k-points): from 12 s (bands at 12 k-points) to 28 s (bands at 72 k-points) on 4 vCPUs (AMD EPYC), summing to 71 s.", "r²SCAN single point with band energies (9 atoms, 112 k-points, bands at 256 k-points): 15 s on 16 vCPUs (AMD EPYC).", "r²SCAN single point with density of states (9 atoms, 96 k-points, 768-point k-mesh for the density of states): 23 s on 4 vCPUs (AMD EPYC).", "r²SCAN+SOC single point with density of states (9 atoms, 96 k-points, 768-point k-mesh for the density of states): 59 s on 16 vCPUs (AMD EPYC).", "r²SCAN+SOC single point with band energies (9 atoms, 96 k-points, bands at 11 k-points): 18 s on 16 vCPUs (AMD EPYC).", "Together these used 36 vCPU-minutes."]}}